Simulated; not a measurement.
{"formula": "AlO(OH)", "space_group": "Pmn2_1", "property": "relaxed structure and ground state", "method": {"name": "r²SCAN", "program": "dft", "in_general": "The crystal is relaxed with density functional theory in a plane-wave PAW code, using r²SCAN, a meta-GGA functional, with spin. DFT starts from a learned potential's guess (PET-MAD or PET-OMat) where that lies near the starting structure, and from the starting structure too where the guess goes far. A few collinear magnetic orders are tried wherever a moment survives, and the relaxation keeps the starting symmetry unless such an order lowers it. All this is at 0 K, for perfectly ordered crystals, without zero-point energy, spin–orbit coupling, a Hubbard U or long-range dispersion forces."}, "values": {"volume_Å3_per_atom": 7.05, "density_g_per_cm3": 3.53, "formation_energy_eV_per_atom": -2.471, "cohesive_energy_eV_per_atom": 5.37, "band_gap_eV": 6.86, "least_direct_gap_eV": 6.86, "magnetic_order": "none"}, "structure": {"cell": {"a": 2.832, "b": 4.226, "c": 4.715}, "sites": [["Al", "2a", 0, 0.2235, 0], ["O", "2a", 0, 0.0008, 0.3413], ["O", "2a", 0, 0.5009, 0.6454], ["H", "2a", 0, 0.3068, 0.5176]], "relaxed_in": "r²SCAN", "starting_structure": "a measured one from the Crystallography Open Database", "before_relaxation": {"space_group": "Pmn2_1", "cell": {"a": 2.832, "b": 4.224, "c": 4.712}, "sites": [["Al", "2a", 0, 0.2251, 0], ["O", "2a", 0, 0.0013, 0.344], ["O", "2a", 0, 0.5008, 0.647], ["H", "2a", 0, 0.3002, 0.5166]]}}, "measured": ["Measured at an unlisted temperature: a = 2.832 Å, b = 4.224 Å and c = 4.712 Å (Komatsu et al., Physics and Chemistry of Minerals 38, 727, 2011; COD 1544547). That crystal was made under high pressure. The relaxed volume is 0.1% larger. In the measured cell, the relaxed fractional coordinates put every atom within 0.03 Å of its measured place."], "notes_on_the_results": {"notes": ["Relaxed AlO(OH): space group Pmn2_1, 8 atoms in the primitive cell, 7.05 Å³ per atom, 3.53 g/cm³", "Neighbours: Al has 6 O (3 at 1.86, 2 at 1.96 and 1 at 2.04 Å) [AlO₆ octahedron, angles 84 to 99°]. O1 has 1 H at 1.54 Å on another atom and 3 Al at 1.86 Å. O2 has 1 H at 1.02 Å and 3 Al (2 at 1.96 and 1 at 2.04 Å). H has 1 O at 1.02 Å, and faces 1 O at 1.54 Å (O–H···O 176°). The shortest Al–Al distance is 2.83 Å.", "Formation energy: −2.471 eV per atom, from fcc Al (space group Fm-3m), O₂ molecules and H₂ molecules.", "Magnetism: no moments survive from a start with parallel spins.", "Band gap (r²SCAN): 6.86 eV, direct, at Γ."]}, "run_times": {"this_calculation": ["r²SCAN single point, 2 runs (8 atoms): 5 s (144 k-points, spin-polarised) and 6 s (672 k-points) on 4 vCPUs (AMD EPYC).", "r²SCAN relaxation (8 atoms, 144 k-points, 6 steps): 9 s on 4 vCPUs (AMD EPYC).", "r²SCAN single point with band energies, 2 runs (8 atoms, 144 k-points): 4 s (bands at 16 k-points) and 7 s (bands at 176 k-points) on 4 vCPUs (AMD EPYC).", "Together these used 2.1 vCPU-minutes."]}}